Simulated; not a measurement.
{"material": "amorphous Ga₀.₆Zr₀.₄O₁.₄₆N₀.₁₆ on monolayer WSe₂", "family": "amorphous insulators on monolayer channels", "design": {"channel": "WSe2", "host": "Ga", "guest": "Zr", "share": 0.4, "nitrogen": 0.1}, "what": "one periodic stack of amorphous Ga₀.₆Zr₀.₄O₁.₄₆N₀.₁₆ and monolayer WSe₂, with two interfaces", "formula": "Ga30W12Zr20H8N8O77Se24", "method": "A stack is periodic, with one perfect trigonal prismatic sheet of 12 formula units between the two faces of a film of the insulator. The film was melted and quenched alone by the learned potential PET-MAD, with every mass set to 25 u, and four hydrogens on each face, which extra anions balance (two H₂O in an oxide). Restraints kept it within 21 Å, the anions apart, and each hydrogen on an anion near its face. That potential, with D3's dispersion, laid the sheet on the film and set the stack's height. Then r²SCAN+rVV10 relaxed its atoms for up to about eight steps at Γ, and r²SCAN at one other k-point lined up the sheet and the film's middle by the potentials at their atoms. The insulator's edges are medians over 6 cells of the glass alone, which PET-MAD quenched and r²SCAN relaxed. They are from PBE0 with 1/ε∞ of exact exchange, in one snapshot of PET-MAD's zero-point and 300 K vibrations. The sheet is cut from the 2H crystal, as r²SCAN+rVV10 relaxes that. Its edges are the free sheet's in HSE06, each moved as spin–orbit coupling moves r²SCAN's. The code is our DFT code, but for the crystal, the spin–orbit shifts and the glass's ε∞, which are VASP's.", "check_against_measurements": {"summary": "This method failed its check, against 20 barriers for holes by photoemission on MoS₂ and WS₂ of one or more layers. A change of insulator was 1.31 eV off (root mean square), where 0.5 was allowed and predicting no change gives 1.28. The values were 1.0 eV off, and the worst, one each of TiO₂ and ZnO, 2.5 eV. Three changes of channel on silica were 0.95 eV off, against 0.57. Six conduction edges by internal photoemission were from 0.4 eV too low to 1.4 eV too high. These figures are from before hydrogen was tethered to the anions in the melt. The channel's gap, which the barrier for electrons subtracts, is unchecked, as are the density, the permittivity and the bonds.", "properties": {}}, "caveats": ["The barriers rest on the dipoles of the film's faces, which the potential and the assumed amount of hydrogen set, and the standard errors leave that out. The potential feels no long-range field, and nothing keeps a film unpolarised. So a stack's barriers are for the film's middle, between faces whose own can differ by 2 eV. An insulator that is grown on a sheet may meet it quite differently, and its screening of the sheet's gap isn't included.", "A stack has a gap if r²SCAN gives it over 0.3 eV at its one k-point. The others are averaged in, and the mean is unsound if they are the majority.", "By our own rule, a cell is partly crystallised if its cations' strongest Bragg peak is over half a perfect crystal's. Glassy ones have 0.15 to 0.4 of it, and some lie between.", "The hybrid's gaps of these glasses can miss those of real films by about 2 eV either way. Silica's is 9.9 eV against a measured 8.9 (Afanas'ev and Stesmans, 2000).", "The quick quench leaves defects in some films, such as molecules of water, or silicon with under four anions."], "this_stack": {"electron_barrier_ev": 0.981, "hole_barrier_ev": 2.139, "r2scan_gap_at_one_k_point_ev": 2.273}, "mean_of_all_stacks": {"electron_barrier_ev": 0.635, "hole_barrier_ev": 2.481, "percent_with_a_gap": 100.0}, "partly_crystallised": false, "strongest_bragg_peak_of_the_cations": 0.243, "closest_pair_across_without_hydrogen": {"atoms": "Se–O", "angstrom": 3.06}, "hydrogens_on_no_anion": 0, "oxygens_with_two_or_more_hydrogens": 0, "quench_ps": 14.7, "structure_from_learned_potential": {"lattice_angstrom": [[11.424, 0.0, 0.0], [-5.712, 9.894, 0.0], [0.0, 0.0, 24.707]], "sites_fractional": [["W", 0.1764, 0.6801, 0.0609], ["Se", 0.8432, 0.3474, 0.9933], ["Se", 0.8417, 0.3472, 0.1281], ["W", 0.3422, 0.0136, 0.0612], ["Se", 0.0093, 0.6812, 0.9938], ["Se", 0.0072, 0.6787, 0.127], ["W", 0.1751, 0.1807, 0.0616], ["Se", 0.8417, 0.8474, 0.9943], ["Se", 0.8424, 0.8475, 0.1295], ["W", 0.3422, 0.5138, 0.0615], ["Se", 0.0086, 0.1799, 0.9942], ["Se", 0.0089, 0.181, 0.1292], ["W", 0.5099, 0.847, 0.0613], ["Se", 0.1759, 0.5134, 0.9938], ["Se", 0.1751, 0.5138, 0.1286], ["W", 0.5093, 0.3487, 0.0606], ["Se", 0.1753, 0.014, 0.9942], ["Se", 0.1763, 0.0139, 0.1287], ["W", 0.6752, 0.6814, 0.062], ["Se", 0.3413, 0.3471, 0.9938], ["Se", 0.343, 0.347, 0.1286], ["W", 0.8421, 0.0139, 0.0619], ["Se", 0.509, 0.6801, 0.9941], ["Se", 0.508, 0.6803, 0.1294], ["W", 0.6772, 0.181, 0.0604], ["Se", 0.3431, 0.8471, 0.9939], ["Se", 0.3433, 0.8474, 0.1279], ["W", 0.8411, 0.513, 0.0605], ["Se", 0.5082, 0.1794, 0.9941], ["Se", 0.5112, 0.1828, 0.1266], ["W", 0.0083, 0.8479, 0.0613], ["Se", 0.6758, 0.5164, 0.9941], ["Se", 0.6754, 0.5133, 0.1285], ["W", 0.009, 0.347, 0.0612], ["Se", 0.6764, 0.0132, 0.9937], ["Se", 0.6752, 0.0149, 0.1288], ["Ga", 0.6983, 0.7435, 0.3034], ["O", 0.1301, 0.6882, 0.4581], ["Ga", 0.3129, 0.8086, 0.4722], ["O", 0.1561, 0.2555, 0.6884], ["O", 0.8719, 0.4461, 0.6387], ["Ga", 0.1487, 0.1844, 0.7614], ["Ga", 0.4895, 0.6616, 0.5347], ["Zr", 0.7146, 0.5882, 0.7435], ["O", 0.9633, 0.1241, 0.3847], ["N", 0.3357, 0.8295, 0.3134], ["O", 0.653, 0.017, 0.6161], ["Zr", 0.7323, 0.4781, 0.4722], ["O", 0.7363, 0.8467, 0.4104], ["O", 0.3546, 0.8988, 0.5349], ["N", 0.3192, 0.2926, 0.7915], ["O", 0.5724, 0.9137, 0.3809], ["N", 0.6703, 0.8472, 0.5398], ["O", 0.7917, 0.7928, 0.736], ["O", 0.1984, 0.0134, 0.3146], ["O", 0.8827, 0.0054, 0.6621], ["Ga", 0.9832, 0.1142, 0.4582], ["Zr", 0.9119, 0.251, 0.7745], ["Zr", 0.9534, 0.4159, 0.5706], ["Ga", 0.0214, 0.8754, 0.3424], ["O", 0.6319, 0.2405, 0.4414], ["Ga", 0.9836, 0.6106, 0.7576], ["O", 0.0911, 0.4121, 0.7522], ["O", 0.3601, 0.0987, 0.5779], ["O", 0.8158, 0.1115, 0.4753], ["O", 0.4227, 0.0833, 0.7975], ["O", 0.3887, 0.3347, 0.3293], ["O", 0.3108, 0.6082, 0.6963], ["O", 0.6174, 0.3637, 0.7635], ["Ga", 0.701, 0.7779, 0.6062], ["Zr", 0.3018, 0.4691, 0.3262], ["Ga", 0.4271, 0.2273, 0.7642], ["O", 0.5646, 0.6392, 0.4686], ["O", 0.8656, 0.1406, 0.2861], ["O", 0.1347, 0.9293, 0.6344], ["Ga", 0.1785, 0.4302, 0.6885], ["O", 0.286, 0.4422, 0.4091], ["O", 0.4596, 0.8172, 0.772], ["O", 0.5829, 0.4558, 0.4125], ["O", 0.9309, 0.6815, 0.6991], ["O", 0.3715, 0.6977, 0.4466], ["O", 0.1685, 0.7948, 0.2322], ["Zr", 0.7775, 0.9997, 0.3542], ["Zr", 0.2013, 0.8274, 0.5885], ["O", 0.1509, 0.2358, 0.4853], ["Zr", 0.1943, 0.3339, 0.5549], ["O", 0.8882, 0.2062, 0.5758], ["O", 0.3622, 0.4671, 0.5176], ["O", 0.6749, 0.493, 0.6693], ["Ga", 0.4173, 0.7408, 0.6432], ["O", 0.4077, 0.0773, 0.2267], ["O", 0.2978, 0.6011, 0.2641], ["Ga", 0.6131, 0.7858, 0.7482], ["N", 0.5601, 0.6107, 0.7737], ["O", 0.1164, 0.4547, 0.5203], ["Ga", 0.2895, 0.6731, 0.765], ["N", 0.5104, 0.6446, 0.3392], ["Ga", 0.978, 0.1847, 0.6375], ["O", 0.1311, 0.3181, 0.2999], ["N", 0.8738, 0.7925, 0.6103], ["O", 0.0861, 0.125, 0.5906], ["O", 0.379, 0.9694, 0.4357], ["O", 0.6719, 0.3696, 0.3173], ["O", 0.7058, 0.9767, 0.7539], ["Zr", 0.1659, 0.5203, 0.4434], ["N", 0.847, 0.5958, 0.8101], ["Ga", 0.8117, 0.2591, 0.4488], ["O", 0.1684, 0.5406, 0.3563], ["O", 0.8756, 0.8893, 0.3165], ["Zr", 0.7178, 0.3272, 0.6881], ["Zr", 0.9598, 0.8796, 0.6896], ["Zr", 0.7484, 0.3809, 0.8276], ["O", 0.1277, 0.0358, 0.7223], ["Zr", 0.4037, 0.3878, 0.4524], ["O", 0.0433, 0.6389, 0.5856], ["Ga", 0.5744, 0.4571, 0.3375], ["Ga", 0.638, 0.2401, 0.3661], ["Ga", 0.7602, 0.8021, 0.481], ["O", 0.4093, 0.1948, 0.6899], ["O", 0.1063, 0.8784, 0.5277], ["O", 0.4661, 0.1142, 0.3422], ["Ga", 0.8487, 0.5357, 0.3319], ["O", 0.3613, 0.6716, 0.5769], ["Ga", 0.7306, 0.019, 0.6812], ["O", 0.5928, 0.104, 0.5344], ["Ga", 0.3982, 0.474, 0.7941], ["O", 0.0984, 0.3853, 0.6213], ["O", 0.9534, 0.4633, 0.296], ["Zr", 0.9772, 0.3149, 0.3369], ["O", 0.6136, 0.2732, 0.6169], ["O", 0.928, 0.3747, 0.8488], ["Ga", 0.0016, 0.9399, 0.5628], ["O", 0.8576, 0.2131, 0.692], ["O", 0.2829, 0.5402, 0.8146], ["O", 0.3611, 0.8718, 0.6463], ["O", 0.1553, 0.7054, 0.7756], ["O", 0.3492, 0.1912, 0.4315], ["O", 0.8419, 0.6897, 0.4733], ["O", 0.0719, 0.9086, 0.4114], ["O", 0.8429, 0.3876, 0.5036], ["Zr", 0.4503, 0.1227, 0.4959], ["Zr", 0.1433, 0.6407, 0.2932], ["Ga", 0.0298, 0.785, 0.4631], ["O", 0.9955, 0.148, 0.7956], ["O", 0.7135, 0.1885, 0.8061], ["Ga", 0.4345, 0.9463, 0.3694], ["Zr", 0.5069, 0.068, 0.6168], ["Ga", 0.7257, 0.0414, 0.5431], ["O", 0.5956, 0.7968, 0.6684], ["O", 0.3436, 0.3274, 0.6045], ["O", 0.9314, 0.9594, 0.4979], ["O", 0.9899, 0.3593, 0.4193], ["Ga", 0.4555, 0.7595, 0.2916], ["O", 0.5651, 0.5997, 0.5923], ["Zr", 0.2497, 0.1415, 0.6455], ["Ga", 0.2949, 0.9494, 0.2725], ["Ga", 0.3247, 0.1542, 0.3582], ["O", 0.5895, 0.1108, 0.6998], ["Ga", 0.5389, 0.7333, 0.4091], ["O", 0.7683, 0.1891, 0.3679], ["O", 0.7251, 0.5998, 0.3044], ["O", 0.6226, 0.3493, 0.8859], ["O", 0.7468, 0.5201, 0.559], ["N", 0.6406, 0.8605, 0.2732], ["O", 0.8383, 0.4933, 0.4044], ["Zr", 0.5461, 0.0258, 0.7737], ["O", 0.8637, 0.4232, 0.749], ["Zr", 0.5567, 0.4174, 0.594], ["Ga", 0.8733, 0.6175, 0.6159], ["O", 0.5208, 0.3399, 0.5118], ["O", 0.0108, 0.7086, 0.323], ["H", 0.6793, 0.9149, 0.2386], ["H", 0.4772, 0.1517, 0.2469], ["H", 0.9286, 0.1277, 0.2644], ["H", 0.0937, 0.7955, 0.2146], ["H", 0.8687, 0.6718, 0.8369], ["H", 0.5378, 0.3076, 0.9042], ["H", 0.1928, 0.4683, 0.7997], ["H", 0.0124, 0.4561, 0.856]]}, "structure_after_r2scan": {"lattice_angstrom": [[11.424, 0.0, 0.0], [-5.712, 9.894, 0.0], [0.0, 0.0, 24.707]], "sites_fractional": [["W", 0.1298, 0.7281, 0.0517], ["Se", 0.7967, 0.3952, 0.9848], ["Se", 0.7957, 0.3947, 0.1199], ["W", 0.2951, 0.0612, 0.0524], ["Se", 0.9623, 0.7285, 0.9846], ["Se", 0.9632, 0.7285, 0.1195], ["W", 0.1293, 0.2281, 0.0525], ["Se", 0.7959, 0.8951, 0.9847], ["Se", 0.7958, 0.8953, 0.1199], ["W", 0.2959, 0.5616, 0.0522], ["Se", 0.963, 0.2282, 0.9847], ["Se", 0.9624, 0.2282, 0.1201], ["W", 0.4631, 0.8954, 0.0517], ["Se", 0.1292, 0.561, 0.9843], ["Se", 0.1295, 0.5618, 0.1199], ["W", 0.4626, 0.3956, 0.0522], ["Se", 0.129, 0.0618, 0.9846], ["Se", 0.1293, 0.0616, 0.1204], ["W", 0.6292, 0.7281, 0.0523], ["Se", 0.2956, 0.3947, 0.9846], ["Se", 0.2961, 0.3954, 0.12], ["W", 0.7958, 0.062, 0.0522], ["Se", 0.4628, 0.728, 0.9845], ["Se", 0.4625, 0.7288, 0.1198], ["W", 0.6291, 0.2283, 0.0521], ["Se", 0.296, 0.8954, 0.9841], ["Se", 0.2966, 0.8949, 0.1187], ["W", 0.7955, 0.5614, 0.0522], ["Se", 0.4607, 0.2272, 0.9854], ["Se", 0.4624, 0.2288, 0.1197], ["W", 0.9628, 0.8957, 0.0523], ["Se", 0.6293, 0.5618, 0.9844], ["Se", 0.6292, 0.5616, 0.1201], ["W", 0.9629, 0.3948, 0.0523], ["Se", 0.6298, 0.0624, 0.9842], ["Se", 0.6289, 0.0617, 0.1198], ["Ga", 0.7073, 0.7291, 0.3057], ["O", 0.1399, 0.6747, 0.4596], ["Ga", 0.3226, 0.796, 0.4737], ["O", 0.1723, 0.2481, 0.6922], ["O", 0.8906, 0.4347, 0.6408], ["Ga", 0.1641, 0.174, 0.7642], ["Ga", 0.5013, 0.6485, 0.5377], ["Zr", 0.7343, 0.5781, 0.744], ["O", 0.9727, 0.1092, 0.3878], ["N", 0.3445, 0.816, 0.3143], ["O", 0.6637, 0.0112, 0.6203], ["Zr", 0.7452, 0.4664, 0.4727], ["O", 0.7459, 0.8355, 0.4137], ["O", 0.3628, 0.8846, 0.5366], ["N", 0.3369, 0.2765, 0.7934], ["O", 0.5824, 0.9021, 0.3821], ["N", 0.6805, 0.8361, 0.5434], ["O", 0.8016, 0.7802, 0.7366], ["O", 0.2105, 0.9988, 0.3144], ["O", 0.8936, 0.9976, 0.665], ["Ga", 0.9923, 0.101, 0.4612], ["Zr", 0.9359, 0.2555, 0.7798], ["Zr", 0.9678, 0.4074, 0.571], ["Ga", 0.0335, 0.862, 0.3429], ["O", 0.6441, 0.2287, 0.443], ["Ga", 0.0009, 0.6075, 0.7674], ["O", 0.1113, 0.4148, 0.7551], ["O", 0.3725, 0.0877, 0.5803], ["O", 0.8253, 0.0989, 0.4787], ["O", 0.4402, 0.0716, 0.8011], ["O", 0.4007, 0.3221, 0.3311], ["O", 0.3228, 0.5987, 0.6991], ["O", 0.6317, 0.3504, 0.7607], ["Ga", 0.7119, 0.7673, 0.6098], ["Zr", 0.3138, 0.457, 0.3281], ["Ga", 0.4438, 0.2109, 0.7642], ["O", 0.576, 0.628, 0.4712], ["O", 0.8777, 0.1259, 0.2883], ["O", 0.1445, 0.9209, 0.635], ["Ga", 0.1912, 0.4208, 0.6906], ["O", 0.2979, 0.4299, 0.4113], ["O", 0.4693, 0.8007, 0.7744], ["O", 0.5945, 0.4437, 0.4142], ["O", 0.955, 0.6809, 0.7082], ["O", 0.3815, 0.6854, 0.4477], ["O", 0.1784, 0.7763, 0.2312], ["Zr", 0.7874, 0.9857, 0.3566], ["Zr", 0.2111, 0.8163, 0.5903], ["O", 0.1603, 0.2239, 0.488], ["Zr", 0.2077, 0.3236, 0.557], ["O", 0.8972, 0.1971, 0.5787], ["O", 0.3768, 0.4534, 0.5203], ["O", 0.7082, 0.498, 0.6678], ["Ga", 0.4275, 0.7306, 0.646], ["O", 0.42, 0.055, 0.2229], ["O", 0.3086, 0.5866, 0.2656], ["Ga", 0.6233, 0.7712, 0.7497], ["N", 0.5739, 0.5951, 0.7716], ["O", 0.1305, 0.4442, 0.522], ["Ga", 0.2983, 0.6514, 0.7698], ["N", 0.5206, 0.6335, 0.3411], ["Ga", 0.9887, 0.1742, 0.6389], ["O", 0.1431, 0.3031, 0.3031], ["N", 0.8842, 0.7794, 0.6131], ["O", 0.0961, 0.1145, 0.593], ["O", 0.392, 0.9576, 0.4377], ["O", 0.6859, 0.3559, 0.3199], ["O", 0.718, 0.9612, 0.7575], ["Zr", 0.1766, 0.5088, 0.4441], ["N", 0.8549, 0.5829, 0.8157], ["Ga", 0.8223, 0.2451, 0.4506], ["O", 0.1802, 0.5278, 0.3577], ["O", 0.8848, 0.874, 0.3197], ["Zr", 0.7449, 0.3138, 0.6914], ["Zr", 0.9715, 0.8677, 0.692], ["Zr", 0.7535, 0.3676, 0.8303], ["O", 0.1378, 0.0252, 0.7245], ["Zr", 0.4152, 0.375, 0.4541], ["O", 0.0524, 0.6289, 0.5868], ["Ga", 0.5864, 0.4409, 0.3392], ["Ga", 0.6475, 0.2234, 0.3678], ["Ga", 0.7696, 0.7899, 0.484], ["O", 0.4149, 0.163, 0.6914], ["O", 0.1167, 0.867, 0.5292], ["O", 0.4761, 0.1007, 0.3432], ["Ga", 0.8609, 0.5231, 0.3329], ["O", 0.3723, 0.6562, 0.5801], ["Ga", 0.7421, 0.0107, 0.6855], ["O", 0.6026, 0.0948, 0.5386], ["Ga", 0.4174, 0.4579, 0.7951], ["O", 0.1103, 0.372, 0.6233], ["O", 0.9654, 0.4493, 0.2979], ["Zr", 0.9884, 0.3006, 0.3387], ["O", 0.6251, 0.2656, 0.6242], ["O", 0.9373, 0.368, 0.8546], ["Ga", 0.012, 0.927, 0.5656], ["O", 0.8712, 0.2076, 0.6974], ["O", 0.3147, 0.5338, 0.8226], ["O", 0.3696, 0.8594, 0.6483], ["O", 0.1708, 0.6888, 0.7884], ["O", 0.3601, 0.1795, 0.4323], ["O", 0.8524, 0.678, 0.4755], ["O", 0.0848, 0.8952, 0.412], ["O", 0.8563, 0.376, 0.5042], ["Zr", 0.4609, 0.109, 0.4988], ["Zr", 0.1547, 0.627, 0.293], ["Ga", 0.0402, 0.7731, 0.4646], ["O", 0.017, 0.1499, 0.8001], ["O", 0.7317, 0.1818, 0.8072], ["Ga", 0.4422, 0.9321, 0.3706], ["Zr", 0.5151, 0.0601, 0.6232], ["Ga", 0.7337, 0.0308, 0.547], ["O", 0.6056, 0.7864, 0.6706], ["O", 0.3567, 0.3151, 0.6077], ["O", 0.9411, 0.9466, 0.5009], ["O", 0.0004, 0.3456, 0.421], ["Ga", 0.4662, 0.7472, 0.2932], ["O", 0.5795, 0.5876, 0.5945], ["Zr", 0.2593, 0.1305, 0.6481], ["Ga", 0.3058, 0.9341, 0.271], ["Ga", 0.3348, 0.1398, 0.3592], ["O", 0.6042, 0.0964, 0.7048], ["Ga", 0.5492, 0.7206, 0.4111], ["O", 0.7799, 0.1755, 0.37], ["O", 0.7338, 0.5852, 0.306], ["O", 0.6057, 0.3395, 0.8775], ["O", 0.7587, 0.5038, 0.5592], ["N", 0.6514, 0.8466, 0.275], ["O", 0.8536, 0.4871, 0.406], ["Zr", 0.5612, 0.01, 0.7786], ["O", 0.8796, 0.4207, 0.7539], ["Zr", 0.5695, 0.4054, 0.5952], ["Ga", 0.8778, 0.6022, 0.6172], ["O", 0.5314, 0.326, 0.5139], ["O", 0.0217, 0.6956, 0.3227], ["H", 0.692, 0.9038, 0.2413], ["H", 0.4894, 0.1333, 0.2415], ["H", 0.9406, 0.1129, 0.2667], ["H", 0.1038, 0.7747, 0.2122], ["H", 0.8652, 0.6532, 0.8435], ["H", 0.5095, 0.2961, 0.8824], ["H", 0.2216, 0.4604, 0.824], ["H", 0.0151, 0.4482, 0.8684]]}, "definitions": "The barrier for holes is the channel's valence edge less the insulator's, and that for electrons is the insulator's conduction edge less the channel's. By our own rule, the glass's valence edge passes over one filled level for every 20 anions, which in oxides usually puts it 0.2 to 0.7 eV under the highest, and with nitrogen can put it further. Its conduction edge passes over up to as many empty levels that are spread over fewer than ten atoms.", "run_times": ["r²SCAN and HSE06 on the channel in our DFT code, 2 runs (3 to 12 atoms): 24 to 45 s each on 16 vCPUs (AMD EPYC, Intel Xeon).", "melt, quench and vibrations of the glass with PET-MAD, 6 runs (118 atoms): 2,119 to 3,354 s each on 4 vCPUs (AMD EPYC).", "r²SCAN relaxation of the glass in our DFT code, 6 runs (118 atoms): 194 to 654 s each on 16 vCPUs (AMD EPYC).", "levels of the glass in our DFT code, once with HSE06 and twice with dielectric-dependent PBE0, 6 runs (118 atoms): 356 to 758 s each on 16 vCPUs (AMD EPYC, Intel Xeon).", "melt and quench of the film with PET-MAD, 16 runs (143 atoms): 2,160 to 3,757 s each on 4 vCPUs (AMD EPYC).", "relaxation of the sheet on the film with PET-MAD and D3, 16 runs (179 atoms): 588 to 1,234 s each on 4 vCPUs (AMD EPYC).", "r²SCAN+rVV10 relaxation of the stack in our DFT code, 16 runs (179 atoms): 93 to 148 s each on 16 vCPUs (AMD EPYC, Intel Xeon)."]}